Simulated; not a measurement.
{"material": "β-Al₀.₂₅Ga₁.₇₅O₃/β-Ga₂O₃ on β-In₀.₂₅Ga₁.₇₅O₃(001)", "family": "junctions of β-Ga₂O₃'s alloys", "design": {"substrate": "beta-In0.25Ga1.75O3", "face": "001", "first": "beta-Al0.25Ga1.75O3", "second": "beta-Ga2O3"}, "junction": "β-Al₀.₂₅Ga₁.₇₅O₃/β-Ga₂O₃ on β-In₀.₂₅Ga₁.₇₅O₃(001)", "structure": "β-gallia", "substrate": "β-In₀.₂₅Ga₁.₇₅O₃", "face": "(001)", "method": {"program": "dft", "version": "0.2.0 for most permittivities and relaxations of superlattices", "settings": "PAW at 520 eV. Each layer is relaxed in r²SCAN as a strained bulk crystal. Its band edges are those of a dielectric-dependent hybrid, which is PBE0 with its share of exact exchange set once to the inverse of the layer's electronic permittivity in r²SCAN. r²SCAN adds the shifts from a finer k-mesh and from spin–orbit coupling. The potentials at the atoms of an r²SCAN superlattice line up the two layers, whose middles are held while the interfaces relax, and the barriers are the mean of its two interfaces'."}, "check_against_measurements": {"summary": "The barrier for electrons was compared with 10 measured junctions of β-(Al,Ga)₂O₃ on β-Ga₂O₃ (Bhuiyan et al., 2020, 2021 and 2023; Wakabayashi et al., 2018), each a valence offset from photoemission plus measured gaps, with up to 52% Al, which was rounded to eighths. Its mean error was 0.07 eV in a value and 0.12 eV in a change between two junctions, but nine of the ten come from one laboratory and are uncertain by 0.15 to 0.2 eV, and four are on (100), which isn't offered here since its calculated value depends by up to 0.2 eV on where the alloy's cell is cut. The barrier for holes, on which the type of alignment rests, failed its check, and the face's effect, alloys with In or more Al, other substrates and the gaps are unchecked.", "properties": {"barrier for electrons": {"bar": "met", "least_change_taken_as_resolved": "0.2 eV"}}, "failed": {"barrier for holes": "an error in a change of 0.133 eV, against a bar of 0.06 and 0.125 for predicting no change"}}, "warnings": "An alloy is one small ordered cell, the interfaces are undoped, and the atoms don't vibrate. Whether a layer could be grown, or would relax its strain, separate or take another structure, is untested.", "definitions": "The barrier for electrons is the second layer's conduction edge less the first's, and that for holes is the first's valence edge less the second's. Of the four methods, the last is the result, and the only one that the check against measurements speaks of. The substrate only sets the lattice in the plane. Strain is positive under tension, against a lattice that in an alloy is interpolated linearly between calculated ones.", "barriers_from_the_first_layer_into_the_second_eV": {"r²SCAN": {"electrons": -0.155, "holes": 0.064}, "HSE06": {"electrons": -0.142, "holes": 0.061}, "dielectric-dependent hybrid": {"electrons": -0.169, "holes": 0.013}, "that hybrid with spin–orbit coupling": {"electrons": -0.169, "holes": 0.013}}, "calculated_alignment": "between straddling and staggered, as one barrier is under 0.1 eV", "layers": [{"material": "β-Al₀.₂₅Ga₁.₇₅O₃", "is_an_ordered_model_of_an_alloy": true, "strains_along_the_cell_vectors_in_the_plane_percent": [1.95, 2.08], "principal_strains_in_the_plane_percent": [1.95, 2.08], "strain_along_the_growth_percent": -1.14, "mean_bonds_A": {"Al–O": 1.965, "Ga–O": 2.014, "Ga–O in tetrahedra": 1.856}, "electronic_permittivity_r2scan": 3.71, "share_of_exact_exchange": 0.27, "orbitals_of_the_edges_r2scan": {"valence": {"O 2p": 0.986, "Ga 3d": 0.01}, "conduction": {"O 2s": 0.308, "O 2p": 0.027, "Al 3s": 0.042, "Ga 4s": 0.615, "Ga 4p": 0.008}}, "gap_eV": {"r²SCAN": 2.901, "HSE06": 4.034, "dielectric-dependent hybrid": 4.956, "that hybrid with spin–orbit coupling": 4.956}, "structure_before_relaxing_A": {"symbols": ["O", "O", "O", "O", "O", "O", "O", "O", "O", "O", "O", "O", "Al", "Ga", "Ga", "Ga", "Ga", "Ga", "Ga", "Ga"], "cell": [[12.436, 0.0, 0.0], [0.0, 3.086, 0.0], [-1.367352, 0.0, 5.550129]], "positions": [[1.901531, 0.0, 0.610514], [8.119531, 1.543, 0.610514], [5.816847, 0.0, 1.426383], [12.034847, 1.543, 1.426383], [9.687039, 0.0, 2.425407], [3.469039, 1.543, 2.425407], [1.381609, 0.0, 3.124723], [7.599609, 1.543, 3.124723], [5.251802, 0.0, 4.123746], [-0.966198, 1.543, 4.123746], [9.167117, 0.0, 4.939615], [2.949117, 1.543, 4.939615], [7.778412, 0.0, 1.742741], [1.560412, 1.543, 1.742741], [3.290237, 0.0, 3.807389], [9.508237, 1.543, 3.807389], [11.036453, 0.0, 1.137777], [4.818453, 1.543, 1.137777], [0.032195, 0.0, 4.412353], [6.250195, 1.543, 4.412353]]}, "structure_after_relaxing_A": {"symbols": ["O", "O", "O", "O", "O", "O", "O", "O", "O", "O", "O", "O", "Al", "Ga", "Ga", "Ga", "Ga", "Ga", "Ga", "Ga"], "cell": [[12.436, 0.0, 0.0], [0.0, 3.086, 0.0], [-1.412559, 0.0, 5.552993]], "positions": [[1.83479, -0.0, 0.593899], [8.029306, 1.543, 0.650967], [5.885571, 0.0, 1.456656], [12.018185, 1.543, 1.43246], [9.593395, 0.0, 2.369033], [3.457588, 1.543, 2.410183], [1.374757, -0.0, 3.145574], [7.574287, 1.543, 3.108733], [5.228849, 0.0, 4.12448], [-1.032387, 1.543, 4.096537], [9.14952, 0.0, 4.936316], [2.983929, 1.543, 4.972604], [7.748023, -0.0, 1.743091], [1.535728, 1.543, 1.737635], [3.295673, 0.0, 3.825785], [9.465778, 1.543, 3.791673], [11.029799, -0.0, 1.158121], [4.88866, 1.543, 1.189774], [-0.042253, 0.0, 4.374466], [6.215211, 1.543, 4.411942]]}}, {"material": "β-Ga₂O₃", "is_an_ordered_model_of_an_alloy": false, "strains_along_the_cell_vectors_in_the_plane_percent": [1.49, 1.55], "principal_strains_in_the_plane_percent": [1.49, 1.55], "strain_along_the_growth_percent": -0.89, "mean_bonds_A": {"Ga–O": 2.012, "Ga–O in tetrahedra": 1.853}, "electronic_permittivity_r2scan": 3.81, "share_of_exact_exchange": 0.263, "orbitals_of_the_edges_r2scan": {"valence": {"O 2p": 0.986, "Ga 3d": 0.011}, "conduction": {"O 2s": 0.313, "O 2p": 0.01, "Ga 4s": 0.669, "Ga 4p": 0.008}}, "gap_eV": {"r²SCAN": 2.81, "HSE06": 3.954, "dielectric-dependent hybrid": 4.799, "that hybrid with spin–orbit coupling": 4.8}, "structure_before_relaxing_A": {"symbols": ["O", "O", "O", "O", "O", "O", "O", "O", "O", "O", "O", "O", "Ga", "Ga", "Ga", "Ga", "Ga", "Ga", "Ga", "Ga"], "cell": [[12.436, 0.0, 0.0], [0.0, 3.086, 0.0], [-1.374165, 0.0, 5.590384]], "positions": [[1.900782, 0.0, 0.614942], [8.118782, 1.543, 0.614942], [5.815096, 0.0, 1.436729], [12.033096, 1.543, 1.436729], [9.684062, 0.0, 2.442998], [3.466062, 1.543, 2.442998], [1.377773, 0.0, 3.147386], [7.595773, 1.543, 3.147386], [5.24674, 0.0, 4.153655], [-0.97126, 1.543, 4.153655], [9.161054, 0.0, 4.975442], [2.943054, 1.543, 4.975442], [7.776272, 0.0, 1.75538], [1.558272, 1.543, 1.75538], [3.285563, 0.0, 3.835003], [9.503563, 1.543, 3.835003], [11.035056, 0.0, 1.146029], [4.817056, 1.543, 1.146029], [0.026779, 0.0, 4.444355], [6.244779, 1.543, 4.444355]]}, "structure_after_relaxing_A": {"symbols": ["O", "O", "O", "O", "O", "O", "O", "O", "O", "O", "O", "O", "Ga", "Ga", "Ga", "Ga", "Ga", "Ga", "Ga", "Ga"], "cell": [[12.436, 0.0, 0.0], [0.0, 3.086, 0.0], [-1.399136, 0.0, 5.590891]], "positions": [[1.851373, -0.0, 0.605375], [8.069373, 1.543, 0.605375], [5.818089, -0.0, 1.445377], [12.036089, 1.543, 1.445377], [9.661479, -0.0, 2.427606], [3.443479, 1.543, 2.427606], [1.375385, -0.0, 3.163286], [7.593385, 1.543, 3.163286], [5.218775, -0.0, 4.145514], [-0.999225, 1.543, 4.145514], [9.185492, -0.0, 4.985517], [2.967492, 1.543, 4.985517], [7.753219, -0.0, 1.751946], [1.535219, 1.543, 1.751946], [3.283645, -0.0, 3.838946], [9.501645, 1.543, 3.838946], [11.052272, -0.0, 1.169798], [4.834272, 1.543, 1.169798], [-0.015408, -0.0, 4.421093], [6.202592, 1.543, 4.421093]]}}], "superlattice": {"thicknesses_A": {"β-Al₀.₂₅Ga₁.₇₅O₃": 13.9, "β-Ga₂O₃": 14.0}, "atoms_held": [1, 4, 7, 10, 13, 16, 19, 21, 23, 25, 26, 28, 31, 34, 37, 39, 41, 44, 46, 48, 51, 53, 54, 56, 58, 60, 63, 66, 69, 72, 75, 78, 80, 82, 85, 88, 91, 93, 95, 98], "structure_before_relaxing_A": {"symbols": ["O", "O", "O", "O", "O", "O", "O", "O", "O", "O", "O", "O", "O", "O", "O", "O", "O", "O", "O", "O", "O", "O", "O", "O", "O", "O", "O", "O", "O", "O", "Al", "Al", "Al", "Ga", "Ga", "Ga", "Ga", "Ga", "Ga", "Ga", "Ga", "Ga", "Ga", "Ga", "Ga", "Ga", "Ga", "Ga", "Ga", "Ga", "O", "O", "O", "O", "O", "O", "O", "O", "O", "O", "O", "O", "O", "O", "O", "O", "O", "O", "O", "O", "O", "O", "O", "O", "O", "O", "O", "O", "O", "O", "Ga", "Ga", "Ga", "Ga", "Ga", "Ga", "Ga", "Ga", "Ga", "Ga", "Ga", "Ga", "Ga", "Ga", "Ga", "Ga", "Ga", "Ga", "Ga", "Ga"], "cell": [[12.436, 0.0, 0.0], [0.0, 3.086, 0.0], [5.406762, 0.0, 27.85971]], "positions": [[1.83479, 0.0, 0.593899], [12.858231, 0.0, 6.146892], [11.445672, 0.0, 11.699885], [8.029306, 1.543, 0.650967], [6.616747, 1.543, 6.20396], [5.204188, 1.543, 11.756953], [5.885571, 0.0, 1.456656], [4.473012, 0.0, 7.009649], [3.060453, 0.0, 12.562642], [12.018185, 1.543, 1.43246], [10.605626, 1.543, 6.985453], [9.193067, 1.543, 12.538446], [9.593395, 0.0, 2.369033], [8.180836, 0.0, 7.922026], [6.768277, 0.0, 13.475019], [3.457588, 1.543, 2.410183], [2.045029, 1.543, 7.963176], [13.06847, 1.543, 13.516169], [1.374757, 0.0, 3.145574], [12.398198, 0.0, 8.698567], [7.574287, 1.543, 3.108733], [6.161728, 1.543, 8.661726], [5.228849, 0.0, 4.12448], [3.81629, 0.0, 9.677473], [11.403613, 1.543, 4.096537], [9.991054, 1.543, 9.64953], [9.14952, 0.0, 4.936316], [7.736961, 0.0, 10.489309], [2.983929, 1.543, 4.972604], [14.00737, 1.543, 10.525597], [7.748023, 0.0, 1.743091], [6.335464, 0.0, 7.296084], [4.922905, 0.0, 12.849077], [1.535728, 1.543, 1.737635], [12.559169, 1.543, 7.290628], [11.14661, 1.543, 12.843621], [3.295673, 0.0, 3.825785], [1.883114, 0.0, 9.378778], [9.465778, 1.543, 3.791673], [8.053219, 1.543, 9.344666], [11.029799, 0.0, 1.158121], [9.61724, 0.0, 6.711114], [8.204681, 0.0, 12.264107], [4.88866, 1.543, 1.189774], [3.476101, 1.543, 6.742767], [14.499542, 1.543, 12.29576], [12.393747, 0.0, 4.374466], [10.981188, 0.0, 9.927459], [6.215211, 1.543, 4.411942], [4.802652, 1.543, 9.964935], [10.056407, 0.0, 17.283303], [8.657271, 0.0, 22.874194], [3.838407, 1.543, 17.283303], [14.875271, 1.543, 22.874194], [14.023123, 0.0, 18.123305], [12.623987, 0.0, 23.714196], [7.805123, 1.543, 18.123305], [6.405987, 1.543, 23.714196], [5.430513, 0.0, 19.105534], [16.467377, 0.0, 24.696425], [11.648513, 1.543, 19.105534], [10.249377, 1.543, 24.696425], [10.979555, 0.0, 14.250323], [9.580419, 0.0, 19.841214], [8.181283, 0.0, 25.432105], [4.761555, 1.543, 14.250323], [15.798419, 1.543, 19.841214], [14.399283, 1.543, 25.432105], [14.822945, 0.0, 15.232551], [13.423809, 0.0, 20.823442], [12.024673, 0.0, 26.414333], [8.604945, 1.543, 15.232551], [7.205809, 1.543, 20.823442], [5.806673, 1.543, 26.414333], [6.353662, 0.0, 16.072554], [4.954526, 0.0, 21.663445], [15.99139, 0.0, 27.254336], [12.571662, 1.543, 16.072554], [11.172526, 1.543, 21.663445], [9.77339, 1.543, 27.254336], [15.958253, 0.0, 18.429874], [14.559117, 0.0, 24.020765], [9.740253, 1.543, 18.429874], [8.341117, 1.543, 24.020765], [12.887815, 0.0, 14.925983], [11.488679, 0.0, 20.516874], [10.089543, 0.0, 26.107765], [6.669815, 1.543, 14.925983], [5.270679, 1.543, 20.516874], [16.307543, 1.543, 26.107765], [6.821306, 0.0, 17.847726], [5.42217, 0.0, 23.438617], [13.039306, 1.543, 17.847726], [11.64017, 1.543, 23.438617], [9.588762, 0.0, 15.50813], [8.189626, 0.0, 21.099021], [6.79049, 0.0, 26.689912], [3.370762, 1.543, 15.50813], [14.407626, 1.543, 21.099021], [13.00849, 1.543, 26.689912]]}, "structure_after_relaxing_A": {"symbols": ["O", "O", "O", "O", "O", "O", "O", "O", "O", "O", "O", "O", "O", "O", "O", "O", "O", "O", "O", "O", "O", "O", "O", "O", "O", "O", "O", "O", "O", "O", "Al", "Al", "Al", "Ga", "Ga", "Ga", "Ga", "Ga", "Ga", "Ga", "Ga", "Ga", "Ga", "Ga", "Ga", "Ga", "Ga", "Ga", "Ga", "Ga", "O", "O", "O", "O", "O", "O", "O", "O", "O", "O", "O", "O", "O", "O", "O", "O", "O", "O", "O", "O", "O", "O", "O", "O", "O", "O", "O", "O", "O", "O", "Ga", "Ga", "Ga", "Ga", "Ga", "Ga", "Ga", "Ga", "Ga", "Ga", "Ga", "Ga", "Ga", "Ga", "Ga", "Ga", "Ga", "Ga", "Ga", "Ga"], "cell": [[12.436, 0.0, 0.0], [0.0, 3.086, 0.0], [5.406762, 0.0, 27.85971]], "positions": [[1.840334, 0.0, 0.594523], [12.858231, 0.0, 6.146892], [11.441554, -0.0, 11.701897], [8.018369, 1.543, 0.647601], [6.616747, 1.543, 6.20396], [5.20816, 1.543, 11.760053], [5.877977, -0.0, 1.448459], [4.473012, 0.0, 7.009649], [3.064478, 0.0, 12.571612], [12.020021, 1.543, 1.435772], [10.605626, 1.543, 6.985453], [9.189437, 1.543, 12.544206], [9.590808, -0.0, 2.366155], [8.180836, 0.0, 7.922026], [6.771928, 0.0, 13.489277], [3.457456, 1.543, 2.408839], [2.045029, 1.543, 7.963176], [13.069103, 1.543, 13.516224], [1.375322, 0.0, 3.1464], [12.398198, 0.0, 8.698567], [7.571745, 1.543, 3.106737], [6.161728, 1.543, 8.661726], [5.228912, 0.0, 4.124474], [3.81629, 0.0, 9.677473], [11.402911, 1.543, 4.097273], [9.991054, 1.543, 9.64953], [9.14952, 0.0, 4.936316], [7.737185, 0.0, 10.492258], [2.983929, 1.543, 4.972604], [14.010122, 1.543, 10.527772], [7.741992, -0.0, 1.74012], [6.335464, 0.0, 7.296084], [4.931431, 0.0, 12.854115], [1.535806, 1.543, 1.736155], [12.559169, 1.543, 7.290628], [11.140752, 1.543, 12.845324], [3.296008, -0.0, 3.824068], [1.883114, 0.0, 9.378778], [9.464587, 1.543, 3.788591], [8.053219, 1.543, 9.344666], [11.031505, 0.0, 1.158093], [9.61724, 0.0, 6.711114], [8.202115, 0.0, 12.268937], [4.881458, 1.543, 1.179721], [3.476101, 1.543, 6.742767], [14.502148, 1.543, 12.297191], [12.393747, 0.0, 4.374466], [10.98081, -0.0, 9.927577], [6.215211, 1.543, 4.411942], [4.803829, 1.543, 9.965968], [10.049672, -0.0, 17.278572], [8.657271, 0.0, 22.874194], [3.84415, 1.543, 17.282586], [14.875271, 1.543, 22.874194], [14.023123, 0.0, 18.123305], [12.62339, -0.0, 23.708541], [7.805123, 1.543, 18.123305], [6.407816, 1.543, 23.714615], [5.430513, 0.0, 19.105534], [16.464971, -0.0, 24.691895], [11.648513, 1.543, 19.105534], [10.251955, 1.543, 24.699269], [10.982349, 0.0, 14.253692], [9.580419, 0.0, 19.841214], [8.187226, 0.0, 25.436293], [4.757194, 1.543, 14.22218], [15.798419, 1.543, 19.841214], [14.395917, 1.543, 25.435587], [14.831335, 0.0, 15.240109], [13.423809, 0.0, 20.823442], [12.037613, 0.0, 26.414746], [8.590899, 1.543, 15.221793], [7.205809, 1.543, 20.823442], [5.800544, 1.543, 26.406295], [6.346768, -0.0, 16.06851], [4.954526, 0.0, 21.663445], [15.97851, -0.0, 27.24343], [12.575241, 1.543, 16.072652], [11.172526, 1.543, 21.663445], [9.797701, 1.543, 27.266865], [15.958253, 0.0, 18.429874], [14.553726, -0.0, 24.022936], [9.740253, 1.543, 18.429874], [8.345954, 1.543, 24.024133], [12.89817, 0.0, 14.929339], [11.488679, 0.0, 20.516874], [10.102164, 0.0, 26.116051], [6.649577, 1.543, 14.919731], [5.270679, 1.543, 20.516874], [16.302841, 1.543, 26.099029], [6.819701, -0.0, 17.846308], [5.42217, 0.0, 23.438617], [13.040381, 1.543, 17.848582], [11.64017, 1.543, 23.438617], [9.580318, -0.0, 15.504288], [8.189626, 0.0, 21.099021], [6.785076, -0.0, 26.679711], [3.385368, 1.543, 15.504451], [14.407626, 1.543, 21.099021], [13.017784, 1.543, 26.716469]]}}, "run_times": ["r²SCAN relaxation of a strained layer in the DFT code, 2 runs (20 atoms): 14 to 27 s each on 16 vCPUs (AMD EPYC).", "r²SCAN bands and permittivity of a strained layer in the DFT code, 2 runs (20 atoms): 141 to 151 s each on 16 vCPUs (Intel Xeon).", "r²SCAN, HSE06, dielectric-dependent hybrid and spin–orbit levels of a strained layer in the DFT code, 2 runs (20 atoms): 65 to 168 s each on 16 vCPUs (AMD EPYC, Intel Xeon).", "r²SCAN relaxation of the superlattice (100 atoms): 152 s on 16 vCPUs (Intel Xeon)."]}